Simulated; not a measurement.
{"formula": "Zr3O", "space_group": "R32", "property": "shifts of the vibrations at Γ with pressure", "method": {"name": "harmonic modes at Γ, from force constants by perturbation theory in r²SCAN, in cells with 2% less and more volume, with the shape and atoms relaxed", "program": "The DFT code, with our own scripts for the modes and their slopes", "known_error": "In our only test on a metal, Sb, the slope was nearly twice the measured one, while in 14 insulators without moments, half of 62 measured slopes, all under 10 cm⁻¹ per GPa, were met within 0.4."}, "notes": ["A Grüneisen parameter is −d ln ν/d ln V, and a slope is that times the frequency over the bulk modulus, both at zero pressure and 0 K.", "In our tests, two codes' Grüneisen parameters differed by up to 0.15 for lines above 170 cm⁻¹, and mostly by up to 0.4 for those from 90 to 150, and none under 90 was compared. For a line near 90 cm⁻¹ that pressure softens fast, they were −5.9 and −4.4.", "In our tests on 20 non-magnetic metals in r²SCAN, 1.5 times the k-points along each axis changed the highest line's Grüneisen parameter by 3% or less in 18, and by 10 and 14% in the other two.", "The k-points can move a metal's low modes far: in our tests a denser mesh raised one by half in one metal, and made a large imaginary one real in another."], "caution": "Some of these results are doubtful; see the notes after them.", "values": {"highest_mode_slope_cm-1_per_GPa": 5.8, "highest_mode_gruneisen_parameter": 1.86, "least_gruneisen_parameter_of_modes_from_50_cm-1": 0.5, "modes": [{"frequency_cm-1": 92, "symmetry": "E", "allowed_in": "Raman and infrared", "gruneisen_parameter": 0.5, "slope_cm-1_per_GPa": 0.3, "kinetic_energy_and_motion": "Zr 98%"}, {"frequency_cm-1": 97, "symmetry": "E", "allowed_in": "Raman and infrared", "gruneisen_parameter": 0.9, "slope_cm-1_per_GPa": 0.6, "kinetic_energy_and_motion": "Zr 98%"}, {"frequency_cm-1": 112, "symmetry": "E", "allowed_in": "Raman and infrared", "gruneisen_parameter": 0.8, "slope_cm-1_per_GPa": 0.7, "kinetic_energy_and_motion": "Zr 100%"}, {"frequency_cm-1": 134, "symmetry": "E", "allowed_in": "Raman and infrared", "gruneisen_parameter": 1.0, "slope_cm-1_per_GPa": 0.9, "kinetic_energy_and_motion": "Zr 100%"}, {"frequency_cm-1": 137, "symmetry": "E", "allowed_in": "Raman and infrared", "gruneisen_parameter": 1.1, "slope_cm-1_per_GPa": 1.1, "kinetic_energy_and_motion": "Zr 100%"}, {"frequency_cm-1": 157, "symmetry": "A1", "allowed_in": "Raman", "gruneisen_parameter": 1.4, "slope_cm-1_per_GPa": 1.5, "kinetic_energy_and_motion": "Zr 98%"}, {"frequency_cm-1": 158, "symmetry": "A2", "allowed_in": "infrared", "gruneisen_parameter": 1.4, "slope_cm-1_per_GPa": 1.6, "kinetic_energy_and_motion": "Zr 98%"}, {"frequency_cm-1": 168, "symmetry": "E", "allowed_in": "Raman and infrared", "gruneisen_parameter": 1.8, "slope_cm-1_per_GPa": 2.1, "kinetic_energy_and_motion": "Zr 98%"}, {"frequency_cm-1": 173, "symmetry": "E", "allowed_in": "Raman and infrared", "gruneisen_parameter": 1.99, "slope_cm-1_per_GPa": 2.5, "kinetic_energy_and_motion": "Zr 100%"}, {"frequency_cm-1": 179, "symmetry": "A2", "allowed_in": "infrared", "gruneisen_parameter": 2.14, "slope_cm-1_per_GPa": 2.7, "kinetic_energy_and_motion": "Zr 100%"}, {"frequency_cm-1": 182, "symmetry": "A1", "allowed_in": "Raman", "gruneisen_parameter": 1.3, "slope_cm-1_per_GPa": 1.7, "kinetic_energy_and_motion": "Zr 100%"}, {"frequency_cm-1": 187, "symmetry": "E", "allowed_in": "Raman and infrared", "gruneisen_parameter": 1.43, "slope_cm-1_per_GPa": 1.9, "kinetic_energy_and_motion": "Zr 99%"}, {"frequency_cm-1": 190, "symmetry": "E", "allowed_in": "Raman and infrared", "gruneisen_parameter": 1.6, "slope_cm-1_per_GPa": 2.2, "kinetic_energy_and_motion": "Zr 100%"}, {"frequency_cm-1": 193, "symmetry": "A2", "allowed_in": "infrared", "gruneisen_parameter": 1.27, "slope_cm-1_per_GPa": 1.8, "kinetic_energy_and_motion": "Zr 99%"}, {"frequency_cm-1": 194, "symmetry": "A1", "allowed_in": "Raman", "gruneisen_parameter": 1.28, "slope_cm-1_per_GPa": 1.8, "kinetic_energy_and_motion": "Zr 99%"}, {"frequency_cm-1": 211, "symmetry": "E", "allowed_in": "Raman and infrared", "gruneisen_parameter": 1.2, "slope_cm-1_per_GPa": 1.8, "kinetic_energy_and_motion": "Zr 96%"}, {"frequency_cm-1": 211, "symmetry": "A1", "allowed_in": "Raman", "gruneisen_parameter": 1.46, "slope_cm-1_per_GPa": 2.2, "kinetic_energy_and_motion": "Zr 100%"}, {"frequency_cm-1": 214, "symmetry": "E", "allowed_in": "Raman and infrared", "gruneisen_parameter": 1.27, "slope_cm-1_per_GPa": 1.9, "kinetic_energy_and_motion": "Zr 96%"}, {"frequency_cm-1": 214, "symmetry": "A2", "allowed_in": "infrared", "gruneisen_parameter": 0.81, "slope_cm-1_per_GPa": 1.2, "kinetic_energy_and_motion": "Zr 97%"}, {"frequency_cm-1": 244, "symmetry": "A2", "allowed_in": "infrared", "gruneisen_parameter": 1.18, "slope_cm-1_per_GPa": 2.0, "kinetic_energy_and_motion": "Zr 97%"}, {"frequency_cm-1": 244, "symmetry": "A1", "allowed_in": "Raman", "gruneisen_parameter": 1.17, "slope_cm-1_per_GPa": 2.0, "kinetic_energy_and_motion": "Zr 97%"}, {"frequency_cm-1": 271, "symmetry": "A2", "allowed_in": "infrared", "gruneisen_parameter": 1.37, "slope_cm-1_per_GPa": 2.6, "kinetic_energy_and_motion": "Zr 100%"}, {"frequency_cm-1": 404, "symmetry": "E", "allowed_in": "Raman and infrared", "gruneisen_parameter": 2.08, "slope_cm-1_per_GPa": 6.0, "kinetic_energy_and_motion": "O 92%; stretches Zr–O"}, {"frequency_cm-1": 414, "symmetry": "E", "allowed_in": "Raman and infrared", "gruneisen_parameter": 1.99, "slope_cm-1_per_GPa": 5.9, "kinetic_energy_and_motion": "O 96%; stretches Zr–O"}, {"frequency_cm-1": 426, "symmetry": "E", "allowed_in": "Raman and infrared", "gruneisen_parameter": 1.95, "slope_cm-1_per_GPa": 5.9, "kinetic_energy_and_motion": "O 93%; stretches Zr–O"}, {"frequency_cm-1": 426, "symmetry": "A1", "allowed_in": "Raman", "gruneisen_parameter": 1.75, "slope_cm-1_per_GPa": 5.3, "kinetic_energy_and_motion": "O 99%; stretches Zr–O"}, {"frequency_cm-1": 428, "symmetry": "A2", "allowed_in": "infrared", "gruneisen_parameter": 1.76, "slope_cm-1_per_GPa": 5.4, "kinetic_energy_and_motion": "O 91%; stretches Zr–O"}, {"frequency_cm-1": 435, "symmetry": "A1", "allowed_in": "Raman", "gruneisen_parameter": 1.73, "slope_cm-1_per_GPa": 5.3, "kinetic_energy_and_motion": "O 95%; stretches Zr–O"}, {"frequency_cm-1": 435, "symmetry": "A2", "allowed_in": "infrared", "gruneisen_parameter": 1.73, "slope_cm-1_per_GPa": 5.3, "kinetic_energy_and_motion": "O 94%; stretches Zr–O"}, {"frequency_cm-1": 436, "symmetry": "E", "allowed_in": "Raman and infrared", "gruneisen_parameter": 1.86, "slope_cm-1_per_GPa": 5.8, "kinetic_energy_and_motion": "O 96%; stretches Zr–O"}], "bulk_modulus_GPa": 140, "percent_change_of_axes_for_1_percent_of_volume": {"a": 0.34, "c": 0.33}}, "structure": {"cell": {"a": 5.653, "c": 31.166}, "sites": [["Zr", "9d", 0.3401, 0, 0], ["Zr", "9e", 0.3425, 0, 0.5], ["Zr", "18f", 0.0011, 0.6593, 0.0836], ["O", "6c", 0, 0, 0.2085], ["O", "6c", 0, 0, 0.3748]], "relaxed_in": "r²SCAN", "starting_structure": "a calculated one from the Materials Project"}, "ground_state": {"method": "r²SCAN", "program": "dft", "energy_above_hull_meV_per_atom": 0, "magnetic_order": "none"}, "notes_on_the_results": {"notes": ["If it's really a metal, free electrons largely hide the infrared lines.", "A separate calculation of its harmonic spectrum, by frozen waves, found no imaginary mode at its own wavevectors."]}, "run_times": {"this_property": ["r²SCAN relaxation in a fixed cell, 5 runs (16 atoms, 392 k-points): from 27 s to 62 s (both of those: 3 steps) on 16 vCPUs (Intel Xeon), summing to 3.2 min.", "r²SCAN DFPT Γ-point phonons with their ground state, 3 runs (16 atoms, 392 k-points): 64 to 71 min each on 16 vCPUs (Intel Xeon), summing to 3.4 h.", "Together these used 56 vCPU-hours."]}}